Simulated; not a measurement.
{"series": "O₂ molecules in amorphous In–Ga–Zn oxides with In:Zn = 1:2", "what_changes": "Ga's share of the cations, and the rate of cooling where the members' names differ in it", "about": "These values are gathered from the members' own records, and the series may have further members that aren't given here. A pair of members is compared in the methods that have both. The methods disagree on it if two put it in opposite orders, each by more than any stated margin, and it's otherwise too close to tell if one is within that margin. Signs are counted likewise. A percentage is null where the mean size is within the margin. Agreement between methods doesn't show that they're right.", "quantities": [{"quantity": "the mean over sites of the barrier of the lowest hop found at charge 0 (O₂ moves to another place), in eV", "methods_and_checks": ["Plane-wave PAW DFT in our DFT code, in periodic amorphous cells of about 72 metal atoms that a learned potential quenched and r²SCAN relaxed. r²SCAN found the structures, and the hybrids are single points there. DD-PBE0 has 1/ε∞ of exact exchange, and HISS is a double range-separated hybrid. Each site is an O that was chosen beside its cell's widest void. \"HSE06, relaxed\" is no single point, but has each structure converged again in HSE06. At each charge DFT relaxed starting structures about the site. Where a first round of those gave a form of the wanted sort, with an even number of electrons, a learned potential proposed more. The lowest form of that sort was taken, which needn't be the lowest in the cell. Where hops were searched, it then settled, step by step, into any lower minimum that it reaches with its charge kept, either over less than 0.2 eV or, if that minimum is no hop away, by a way no higher than its lowest hop. The film wasn't annealed about it. The two added O stay bonded: as a molecule at 0, a superoxide at −1 and a peroxide at −2. Unlike other even forms, the molecule was relaxed with spin, as a triplet, and has to keep at least 1.4 of its spin of 2 on its own atoms. Two separate added O may lie lower, and so may the charge −4, as two oxide ions. The first starts lay within about 3.5 Å of the chosen O, and were followed wherever they relaxed to. No dispersion correction was added, which would lower a molecule's energy in the film. Its turning and rattling are treated as harmonic vibrations, which is crude in a wide void. A hop moves the defect by over 1.5 Å, or changes which anions are bonded to each other. It keeps its charge all the way, and in r²SCAN has a barrier back of at least 0.15 eV. Ways on which the charge leaves for a band weren't aimed at, and don't count. A hop may only cross the void that it's in, and leaving that can take several times as much, so the lowest doesn't show how mobile it is. It starts beside its cell's widest void, so the barriers to leaving that are probably higher than those between narrower places. Only the triplet's moves to other voids were aimed at, and at most sites only to those in which the molecule has at least 1.6 of its spin. That shuts out narrow voids, and any where it shares its spin with the film's O. A way counts if it keeps 1.4 at every minimum, though it may have less at a saddle. Splitting, or bonding to the film's O as a singlet, may be easier. A hop's barrier is r²SCAN's highest saddle over the start, with no zero-point energy or correction for images. Where it has several, those within 0.1 eV of that one were tested too, and some lower ones, as where its prefactor is large. Its rate adds the waiting time over any of them that lengthens the wait by a quarter or more in some method. An untested one may still be the slowest. A rate is along that one way, and counts no time in any minimum but the start. A hop's end may fall further. A single hop may be undone, so these aren't the activation energies of diffusion. A hop is a site's lowest of its sort in r²SCAN, even where the defect would sooner ionise. A site has no value where none of that sort was converged, and may have none where its search suggests a lower one, so those that have one needn't be typical. Nor has it one in a method in which the hop is shallow, with a filled level at its start or a counted saddle over the conduction edge or within 0.3 eV of it. Of a site's hops that end with the same sort of bonds among anions, only the lowest counts, and none does where a lower way was left unjoined. Two sites that lead to one form and hop count once. The methods share their sites, so they can agree on a difference that is only the sites' scatter. At 14 sites of seven such defects in two compositions, r²SCAN's search was repeated with about twice the starts and paths. Two, of F and Cl in an O's place, found lower starts and hadn't ended. Of the others' 14 lowest barriers, eight stayed within 0.05 eV, and six fell, by 3 to 23%, so a lower hop is often missed. Converged again in cells four times as large, in r²SCAN at the lower cutoff, 13 barriers moved by 0.06 eV (root mean square; 4% of their mean), and one of them by about 20%. Another, which moves 26 atoms, didn't converge there. At the same structures, 94 r²SCAN barriers, none of them O₂'s, differed in VASP by 0.05 eV (root mean square; 4% of their mean), and the oxide ion's by 9%. Against the RPA at the same structures, 131 barriers of F, Cl, N₂ and the oxide ion differed by 8% in r²SCAN, 4% in HSE06, 5% in DD-PBE0 and 14% in HISS (root mean squares, over their mean of 1.3 eV). These defects' prefactors weren't tested, and nor was the harmonic approximation. We know of no measured barrier or rate that is surely this defect's, so these values are unchecked."], "members": [{"member": "In:Ga:Zn = 1:0:2, cooled at 10 K/ps", "note": "Over 4 of 7 sites, with a standard error of about 0.34. Those that have it needn't be typical. At 4 of them, in some method and with electrons at the conduction edge, the defect may sooner change its charge.", "r²SCAN": 1.66, "HSE06": 1.81, "DD-PBE0": 1.81, "HISS": 1.94, "HSE06, relaxed": 1.78}, {"member": "In:Ga:Zn = 1:1:2, cooled at 30 K/ps", "note": "Over 6 of 8 sites, with a standard error of about 0.18. Those that have it needn't be typical. At 6 of them, in some method and with electrons at the conduction edge, the defect may sooner change its charge.", "r²SCAN": 1.67, "HSE06": 1.85, "DD-PBE0": 1.86, "HISS": 1.96, "HSE06, relaxed": 1.83}, {"member": "In:Ga:Zn = 1:3:2, cooled at 10 K/ps", "note": "Over 6 of 8 sites, with a standard error of about 0.45. Those that have it needn't be typical. At 6 of them, in some method and with electrons at the conduction edge, the defect may sooner change its charge.", "r²SCAN": 1.8, "HSE06": 1.9, "DD-PBE0": 1.92, "HISS": 1.96, "HSE06, relaxed": 1.88}], "agreement": {"margin": 0.63, "all methods": {"on_each_member's_sign": {"agree": 3, "disagree": 0}, "on_each_pair's_order": {"agree": 0, "disagree": 0, "too_close_to_tell": 3}}, "HSE06 against r²SCAN": {"on_each_member's_sign": {"agree": 3, "disagree": 0}, "on_each_pair's_order": {"agree": 0, "disagree": 0, "too_close_to_tell": 3}, "mean_difference": 0.143, "mean_absolute_difference_as_percent_of_the_mean_size": 8.4, "mean_absolute_difference_in_changes_between_members_as_percent_of_their_mean_size": null}, "DD-PBE0 against r²SCAN": {"on_each_member's_sign": {"agree": 3, "disagree": 0}, "on_each_pair's_order": {"agree": 0, "disagree": 0, "too_close_to_tell": 3}, "mean_difference": 0.153, "mean_absolute_difference_as_percent_of_the_mean_size": 9.0, "mean_absolute_difference_in_changes_between_members_as_percent_of_their_mean_size": null}, "HISS against r²SCAN": {"on_each_member's_sign": {"agree": 3, "disagree": 0}, "on_each_pair's_order": {"agree": 0, "disagree": 0, "too_close_to_tell": 3}, "mean_difference": 0.243, "mean_absolute_difference_as_percent_of_the_mean_size": 14.2, "mean_absolute_difference_in_changes_between_members_as_percent_of_their_mean_size": null}, "HSE06, relaxed against r²SCAN": {"on_each_member's_sign": {"agree": 3, "disagree": 0}, "on_each_pair's_order": {"agree": 0, "disagree": 0, "too_close_to_tell": 3}, "mean_difference": 0.12, "mean_absolute_difference_as_percent_of_the_mean_size": 7.0, "mean_absolute_difference_in_changes_between_members_as_percent_of_their_mean_size": null}}}, {"quantity": "the mean over sites of log10 of the rate per second of the lowest hop found at charge 0 (O₂ moves to another place), at 400 °C", "methods_and_checks": ["Plane-wave PAW DFT in our DFT code, in periodic amorphous cells of about 72 metal atoms that a learned potential quenched and r²SCAN relaxed. r²SCAN found the structures, and the hybrids are single points there. DD-PBE0 has 1/ε∞ of exact exchange, and HISS is a double range-separated hybrid. Each site is an O that was chosen beside its cell's widest void. \"HSE06, relaxed\" is no single point, but has each structure converged again in HSE06. At each charge DFT relaxed starting structures about the site. Where a first round of those gave a form of the wanted sort, with an even number of electrons, a learned potential proposed more. The lowest form of that sort was taken, which needn't be the lowest in the cell. Where hops were searched, it then settled, step by step, into any lower minimum that it reaches with its charge kept, either over less than 0.2 eV or, if that minimum is no hop away, by a way no higher than its lowest hop. The film wasn't annealed about it. The two added O stay bonded: as a molecule at 0, a superoxide at −1 and a peroxide at −2. Unlike other even forms, the molecule was relaxed with spin, as a triplet, and has to keep at least 1.4 of its spin of 2 on its own atoms. Two separate added O may lie lower, and so may the charge −4, as two oxide ions. The first starts lay within about 3.5 Å of the chosen O, and were followed wherever they relaxed to. No dispersion correction was added, which would lower a molecule's energy in the film. Its turning and rattling are treated as harmonic vibrations, which is crude in a wide void. A hop moves the defect by over 1.5 Å, or changes which anions are bonded to each other. It keeps its charge all the way, and in r²SCAN has a barrier back of at least 0.15 eV. Ways on which the charge leaves for a band weren't aimed at, and don't count. A hop may only cross the void that it's in, and leaving that can take several times as much, so the lowest doesn't show how mobile it is. It starts beside its cell's widest void, so the barriers to leaving that are probably higher than those between narrower places. Only the triplet's moves to other voids were aimed at, and at most sites only to those in which the molecule has at least 1.6 of its spin. That shuts out narrow voids, and any where it shares its spin with the film's O. A way counts if it keeps 1.4 at every minimum, though it may have less at a saddle. Splitting, or bonding to the film's O as a singlet, may be easier. A hop's barrier is r²SCAN's highest saddle over the start, with no zero-point energy or correction for images. Where it has several, those within 0.1 eV of that one were tested too, and some lower ones, as where its prefactor is large. Its rate adds the waiting time over any of them that lengthens the wait by a quarter or more in some method. An untested one may still be the slowest. A rate is along that one way, and counts no time in any minimum but the start. A hop's end may fall further. A single hop may be undone, so these aren't the activation energies of diffusion. A hop is a site's lowest of its sort in r²SCAN, even where the defect would sooner ionise. A site has no value where none of that sort was converged, and may have none where its search suggests a lower one, so those that have one needn't be typical. Nor has it one in a method in which the hop is shallow, with a filled level at its start or a counted saddle over the conduction edge or within 0.3 eV of it. Of a site's hops that end with the same sort of bonds among anions, only the lowest counts, and none does where a lower way was left unjoined. Rates are from harmonic transition-state theory with quantum modes and no thermal expansion, times Skodje and Truhlar's tunnelling factor for a parabolic barrier. A prefactor is one saddle's rate divided by exp(−barrier/kT), so it includes the zero-point energy, which the barrier leaves out. Every method's rate has r²SCAN's prefactor, in which any other mode within 15 cm⁻¹ of zero counts as 15. Two sites that lead to one form and hop count once. The methods share their sites, so they can agree on a difference that is only the sites' scatter. At 14 sites of seven such defects in two compositions, r²SCAN's search was repeated with about twice the starts and paths. Two, of F and Cl in an O's place, found lower starts and hadn't ended. Of the others' 14 lowest barriers, eight stayed within 0.05 eV, and six fell, by 3 to 23%, so a lower hop is often missed. Converged again in cells four times as large, in r²SCAN at the lower cutoff, 13 barriers moved by 0.06 eV (root mean square; 4% of their mean), and one of them by about 20%. Another, which moves 26 atoms, didn't converge there. At the same structures, 94 r²SCAN barriers, none of them O₂'s, differed in VASP by 0.05 eV (root mean square; 4% of their mean), and the oxide ion's by 9%. Against the RPA at the same structures, 131 barriers of F, Cl, N₂ and the oxide ion differed by 8% in r²SCAN, 4% in HSE06, 5% in DD-PBE0 and 14% in HISS (root mean squares, over their mean of 1.3 eV). These defects' prefactors weren't tested, and nor was the harmonic approximation. We know of no measured barrier or rate that is surely this defect's, so these values are unchecked."], "members": [{"member": "In:Ga:Zn = 1:0:2, cooled at 10 K/ps", "note": "Over 4 of 7 sites, with a standard error of about 2.36. Those that have it needn't be typical. At 4 of them, in some method and with electrons at the conduction edge, the defect may sooner change its charge.", "r²SCAN": 0.4, "HSE06": -0.7, "DD-PBE0": -0.7, "HISS": -1.7, "HSE06, relaxed": -0.5}, {"member": "In:Ga:Zn = 1:1:2, cooled at 30 K/ps", "note": "Over 6 of 8 sites, with a standard error of about 1.56. Those that have it needn't be typical. At 6 of them, in some method and with electrons at the conduction edge, the defect may sooner change its charge.", "r²SCAN": -0.4, "HSE06": -1.7, "DD-PBE0": -1.8, "HISS": -2.5, "HSE06, relaxed": -1.6}, {"member": "In:Ga:Zn = 1:3:2, cooled at 10 K/ps", "note": "Over 6 of 8 sites, with a standard error of about 3.40. Those that have it needn't be typical. At 6 of them, in some method and with electrons at the conduction edge, the defect may sooner change its charge.", "r²SCAN": -1.4, "HSE06": -2.2, "DD-PBE0": -2.3, "HISS": -2.6, "HSE06, relaxed": -2.0}], "agreement": {"margin": 4.8, "all methods": {"on_each_member's_sign": {"agree": 0, "disagree": 0, "too_close_to_tell": 3}, "on_each_pair's_order": {"agree": 0, "disagree": 0, "too_close_to_tell": 3}}, "HSE06 against r²SCAN": {"on_each_member's_sign": {"agree": 0, "disagree": 0, "too_close_to_tell": 3}, "on_each_pair's_order": {"agree": 0, "disagree": 0, "too_close_to_tell": 3}, "mean_difference": -1.07, "mean_absolute_difference_as_percent_of_the_mean_size": null, "mean_absolute_difference_in_changes_between_members_as_percent_of_their_mean_size": null}, "DD-PBE0 against r²SCAN": {"on_each_member's_sign": {"agree": 0, "disagree": 0, "too_close_to_tell": 3}, "on_each_pair's_order": {"agree": 0, "disagree": 0, "too_close_to_tell": 3}, "mean_difference": -1.13, "mean_absolute_difference_as_percent_of_the_mean_size": null, "mean_absolute_difference_in_changes_between_members_as_percent_of_their_mean_size": null}, "HISS against r²SCAN": {"on_each_member's_sign": {"agree": 0, "disagree": 0, "too_close_to_tell": 3}, "on_each_pair's_order": {"agree": 0, "disagree": 0, "too_close_to_tell": 3}, "mean_difference": -1.8, "mean_absolute_difference_as_percent_of_the_mean_size": null, "mean_absolute_difference_in_changes_between_members_as_percent_of_their_mean_size": null}, "HSE06, relaxed against r²SCAN": {"on_each_member's_sign": {"agree": 0, "disagree": 0, "too_close_to_tell": 3}, "on_each_pair's_order": {"agree": 0, "disagree": 0, "too_close_to_tell": 3}, "mean_difference": -0.9, "mean_absolute_difference_as_percent_of_the_mean_size": null, "mean_absolute_difference_in_changes_between_members_as_percent_of_their_mean_size": null}}}, {"quantity": "the mean over sites of the level (0/−2) from the conduction edge, in eV", "methods_and_checks": ["Plane-wave PAW DFT in our DFT code, in periodic amorphous cells of about 72 metal atoms that a learned potential quenched and r²SCAN relaxed. r²SCAN found the structures, and the hybrids are single points there. DD-PBE0 has 1/ε∞ of exact exchange, and HISS is a double range-separated hybrid. Each site is an O that was chosen beside its cell's widest void. \"HSE06, relaxed\" is no single point, but has each structure converged again in HSE06. At each charge DFT relaxed starting structures about the site. Where a first round of those gave a form of the wanted sort, with an even number of electrons, a learned potential proposed more. The lowest form of that sort was taken, which needn't be the lowest in the cell. Where hops were searched, it then settled, step by step, into any lower minimum that it reaches with its charge kept, either over less than 0.2 eV or, if that minimum is no hop away, by a way no higher than its lowest hop. The film wasn't annealed about it. The two added O stay bonded: as a molecule at 0, a superoxide at −1 and a peroxide at −2. Unlike other even forms, the molecule was relaxed with spin, as a triplet, and has to keep at least 1.4 of its spin of 2 on its own atoms. Two separate added O may lie lower, and so may the charge −4, as two oxide ions. The first starts lay within about 3.5 Å of the chosen O, and were followed wherever they relaxed to. No dispersion correction was added, which would lower a molecule's energy in the film. Its turning and rattling are treated as harmonic vibrations, which is crude in a wide void. A formation energy has the Fermi level at the same method's conduction edge, counts O from ½O₂ at rest, and has Kumagai and Oba's correction for a charge's images. A level (q/q′) is the Fermi level at which those charges' lowest forms tie. Unless they say otherwise, levels are counted from the same method's conduction edge in the perfect cell, with its atoms at rest, so a positive one is in the band. The valence edge is that cell's highest filled level, and a level under it means that the holes would rather be in the band. Two charges' forms may lie at different places, and what is calculated from both then includes the energy of that move. A site that has no such form, as one that traps nothing, has no value. Two sites that lead to one form count once. The methods share their sites, so they can agree on a difference that is only the sites' scatter. At 30 sites of ten such defects in three compositions, r²SCAN's search was repeated with up to twice the starts and other random shakes. Of their 55 forms, 51 kept their energy within 0.05 eV. The other four differed by 0.3 to 0.5 eV (20 to 35% of r²SCAN's mean gap), two each way, so a search can miss a lower form. In cells four times as large, relaxed again in r²SCAN at the lower cutoff and with no new search, 55 formation energies moved by 0.13 eV, and 39 levels by 0.12 (root mean squares; both about 9% of that gap). Those of charged added O, of two holes and of two trapped electrons moved by up to 0.5. At the same structures, 16 r²SCAN levels differed in VASP by 0.04 eV, and 47 formation energies by 0.08 (root mean squares; 3 and 6% of that gap). From each method's conduction edge, 27 two-electron levels of added O, and of N, F or Cl in an O's place, lay on average 0.60 eV higher in r²SCAN than in the RPA with G₀W₀'s edge, and 0.42 higher in HSE06 (20 and 14% of G₀W₀'s gap). DD-PBE0's and HISS's differed from the RPA's by 2 and 4% of it (root mean squares). No energy or level of this defect in an amorphous film was compared with a measurement, so those and their trends with composition are unchecked. We found no sound measured energy of a peroxide of In, Ga or Zn. In crystals, the enthalpies of making Li₂O₂, SrO₂ and BaO₂ from their metals' oxides and O₂ were compared with measured ones, at 298 K and with r²SCAN's harmonic modes. HSE06's were too high by 0.29 eV for each added O (a root mean square; 49% of their size), which misses our bar of 0.2 eV, DD-PBE0's by 49%, HISS's by 41% and r²SCAN's by 27%. HSE06's changes between metals were off by 17% of the measured changes, within our bar of 50%. HSE06's gap of amorphous InGaZnO₄ is 21% under measured ones, and DD-PBE0's and HISS's are 8 to 9% over."], "members": [{"member": "In:Ga:Zn = 1:0:2, cooled at 10 K/ps", "note": "Over 7 of 7 sites, with a standard error of about 0.08. Hops were searched at 7 sites, which lets a form settle lower.", "r²SCAN": -0.36, "HSE06": -0.63, "DD-PBE0": -0.93, "HISS": -1.15, "HSE06, relaxed": -0.64}, {"member": "In:Ga:Zn = 1:1:2, cooled at 30 K/ps", "note": "Over 8 of 8 sites, with a standard error of about 0.08. Hops were searched at 8 sites, which lets a form settle lower.", "r²SCAN": -0.38, "HSE06": -0.58, "DD-PBE0": -1.0, "HISS": -0.99, "HSE06, relaxed": -0.61}, {"member": "In:Ga:Zn = 1:3:2, cooled at 10 K/ps", "note": "Over 8 of 8 sites, with a standard error of about 0.09. Hops were searched at 8 sites, which lets a form settle lower.", "r²SCAN": -0.49, "HSE06": -0.72, "DD-PBE0": -1.2, "HISS": -1.16, "HSE06, relaxed": -0.75}], "agreement": {"margin": 0.13, "all methods": {"on_each_member's_sign": {"agree": 3, "disagree": 0}, "on_each_pair's_order": {"agree": 0, "disagree": 0, "too_close_to_tell": 3}}, "HSE06 against r²SCAN": {"on_each_member's_sign": {"agree": 3, "disagree": 0}, "on_each_pair's_order": {"agree": 0, "disagree": 0, "too_close_to_tell": 3}, "mean_difference": -0.233, "mean_absolute_difference_as_percent_of_the_mean_size": 56.9, "mean_absolute_difference_in_changes_between_members_as_percent_of_their_mean_size": null}, "DD-PBE0 against r²SCAN": {"on_each_member's_sign": {"agree": 3, "disagree": 0}, "on_each_pair's_order": {"agree": 0, "disagree": 0, "too_close_to_tell": 3}, "mean_difference": -0.633, "mean_absolute_difference_as_percent_of_the_mean_size": 154.5, "mean_absolute_difference_in_changes_between_members_as_percent_of_their_mean_size": null}, "HISS against r²SCAN": {"on_each_member's_sign": {"agree": 3, "disagree": 0}, "on_each_pair's_order": {"agree": 0, "disagree": 0, "too_close_to_tell": 3}, "mean_difference": -0.69, "mean_absolute_difference_as_percent_of_the_mean_size": 168.3, "mean_absolute_difference_in_changes_between_members_as_percent_of_their_mean_size": null}, "HSE06, relaxed against r²SCAN": {"on_each_member's_sign": {"agree": 3, "disagree": 0}, "on_each_pair's_order": {"agree": 0, "disagree": 0, "too_close_to_tell": 3}, "mean_difference": -0.257, "mean_absolute_difference_as_percent_of_the_mean_size": 62.6, "mean_absolute_difference_in_changes_between_members_as_percent_of_their_mean_size": null}}}, {"quantity": "the mean over sites of the level (0/−1) from the conduction edge, in eV", "methods_and_checks": ["Plane-wave PAW DFT in our DFT code, in periodic amorphous cells of about 72 metal atoms that a learned potential quenched and r²SCAN relaxed. r²SCAN found the structures, and the hybrids are single points there. DD-PBE0 has 1/ε∞ of exact exchange, and HISS is a double range-separated hybrid. Each site is an O that was chosen beside its cell's widest void. \"HSE06, relaxed\" is no single point, but has each structure converged again in HSE06. At each charge DFT relaxed starting structures about the site. Where a first round of those gave a form of the wanted sort, with an even number of electrons, a learned potential proposed more. The lowest form of that sort was taken, which needn't be the lowest in the cell. Where hops were searched, it then settled, step by step, into any lower minimum that it reaches with its charge kept, either over less than 0.2 eV or, if that minimum is no hop away, by a way no higher than its lowest hop. The film wasn't annealed about it. The two added O stay bonded: as a molecule at 0, a superoxide at −1 and a peroxide at −2. Unlike other even forms, the molecule was relaxed with spin, as a triplet, and has to keep at least 1.4 of its spin of 2 on its own atoms. Two separate added O may lie lower, and so may the charge −4, as two oxide ions. The first starts lay within about 3.5 Å of the chosen O, and were followed wherever they relaxed to. No dispersion correction was added, which would lower a molecule's energy in the film. Its turning and rattling are treated as harmonic vibrations, which is crude in a wide void. A formation energy has the Fermi level at the same method's conduction edge, counts O from ½O₂ at rest, and has Kumagai and Oba's correction for a charge's images. A level (q/q′) is the Fermi level at which those charges' lowest forms tie. Unless they say otherwise, levels are counted from the same method's conduction edge in the perfect cell, with its atoms at rest, so a positive one is in the band. The valence edge is that cell's highest filled level, and a level under it means that the holes would rather be in the band. Two charges' forms may lie at different places, and what is calculated from both then includes the energy of that move. A site that has no such form, as one that traps nothing, has no value. Two sites that lead to one form count once. The methods share their sites, so they can agree on a difference that is only the sites' scatter. At 30 sites of ten such defects in three compositions, r²SCAN's search was repeated with up to twice the starts and other random shakes. Of their 55 forms, 51 kept their energy within 0.05 eV. The other four differed by 0.3 to 0.5 eV (20 to 35% of r²SCAN's mean gap), two each way, so a search can miss a lower form. In cells four times as large, relaxed again in r²SCAN at the lower cutoff and with no new search, 55 formation energies moved by 0.13 eV, and 39 levels by 0.12 (root mean squares; both about 9% of that gap). Those of charged added O, of two holes and of two trapped electrons moved by up to 0.5. At the same structures, 16 r²SCAN levels differed in VASP by 0.04 eV, and 47 formation energies by 0.08 (root mean squares; 3 and 6% of that gap). From each method's conduction edge, 27 two-electron levels of added O, and of N, F or Cl in an O's place, lay on average 0.60 eV higher in r²SCAN than in the RPA with G₀W₀'s edge, and 0.42 higher in HSE06 (20 and 14% of G₀W₀'s gap). DD-PBE0's and HISS's differed from the RPA's by 2 and 4% of it (root mean squares). No energy or level of this defect in an amorphous film was compared with a measurement, so those and their trends with composition are unchecked. We found no sound measured energy of a peroxide of In, Ga or Zn. In crystals, the enthalpies of making Li₂O₂, SrO₂ and BaO₂ from their metals' oxides and O₂ were compared with measured ones, at 298 K and with r²SCAN's harmonic modes. HSE06's were too high by 0.29 eV for each added O (a root mean square; 49% of their size), which misses our bar of 0.2 eV, DD-PBE0's by 49%, HISS's by 41% and r²SCAN's by 27%. HSE06's changes between metals were off by 17% of the measured changes, within our bar of 50%. HSE06's gap of amorphous InGaZnO₄ is 21% under measured ones, and DD-PBE0's and HISS's are 8 to 9% over."], "members": [{"member": "In:Ga:Zn = 1:0:2, cooled at 10 K/ps", "note": "Over 7 of 7 sites, with a standard error of about 0.15. Hops were searched at 7 sites, which lets a form settle lower.", "r²SCAN": -0.56, "HSE06": -0.89, "DD-PBE0": -1.2, "HISS": -1.48, "HSE06, relaxed": -0.89}, {"member": "In:Ga:Zn = 1:1:2, cooled at 30 K/ps", "note": "Over 8 of 8 sites, with a standard error of about 0.08. Hops were searched at 8 sites, which lets a form settle lower.", "r²SCAN": -0.4, "HSE06": -0.62, "DD-PBE0": -1.03, "HISS": -0.99, "HSE06, relaxed": -0.65}, {"member": "In:Ga:Zn = 1:3:2, cooled at 10 K/ps", "note": "Over 8 of 8 sites, with a standard error of about 0.14. Hops were searched at 8 sites, which lets a form settle lower.", "r²SCAN": -0.58, "HSE06": -0.85, "DD-PBE0": -1.34, "HISS": -1.33, "HSE06, relaxed": -0.88}], "agreement": {"margin": 0.21, "all methods": {"on_each_member's_sign": {"agree": 3, "disagree": 0}, "on_each_pair's_order": {"agree": 0, "disagree": 0, "too_close_to_tell": 3}}, "HSE06 against r²SCAN": {"on_each_member's_sign": {"agree": 3, "disagree": 0}, "on_each_pair's_order": {"agree": 0, "disagree": 0, "too_close_to_tell": 3}, "mean_difference": -0.273, "mean_absolute_difference_as_percent_of_the_mean_size": 53.2, "mean_absolute_difference_in_changes_between_members_as_percent_of_their_mean_size": null}, "DD-PBE0 against r²SCAN": {"on_each_member's_sign": {"agree": 3, "disagree": 0}, "on_each_pair's_order": {"agree": 0, "disagree": 0, "too_close_to_tell": 3}, "mean_difference": -0.677, "mean_absolute_difference_as_percent_of_the_mean_size": 131.8, "mean_absolute_difference_in_changes_between_members_as_percent_of_their_mean_size": null}, "HISS against r²SCAN": {"on_each_member's_sign": {"agree": 3, "disagree": 0}, "on_each_pair's_order": {"agree": 0, "disagree": 0, "too_close_to_tell": 3}, "mean_difference": -0.753, "mean_absolute_difference_as_percent_of_the_mean_size": 146.8, "mean_absolute_difference_in_changes_between_members_as_percent_of_their_mean_size": null}, "HSE06, relaxed against r²SCAN": {"on_each_member's_sign": {"agree": 3, "disagree": 0}, "on_each_pair's_order": {"agree": 0, "disagree": 0, "too_close_to_tell": 3}, "mean_difference": -0.293, "mean_absolute_difference_as_percent_of_the_mean_size": 57.1, "mean_absolute_difference_in_changes_between_members_as_percent_of_their_mean_size": null}}}, {"quantity": "the mean over sites of the level (−1/−2) from the conduction edge, in eV", "methods_and_checks": ["Plane-wave PAW DFT in our DFT code, in periodic amorphous cells of about 72 metal atoms that a learned potential quenched and r²SCAN relaxed. r²SCAN found the structures, and the hybrids are single points there. DD-PBE0 has 1/ε∞ of exact exchange, and HISS is a double range-separated hybrid. Each site is an O that was chosen beside its cell's widest void. \"HSE06, relaxed\" is no single point, but has each structure converged again in HSE06. At each charge DFT relaxed starting structures about the site. Where a first round of those gave a form of the wanted sort, with an even number of electrons, a learned potential proposed more. The lowest form of that sort was taken, which needn't be the lowest in the cell. Where hops were searched, it then settled, step by step, into any lower minimum that it reaches with its charge kept, either over less than 0.2 eV or, if that minimum is no hop away, by a way no higher than its lowest hop. The film wasn't annealed about it. The two added O stay bonded: as a molecule at 0, a superoxide at −1 and a peroxide at −2. Unlike other even forms, the molecule was relaxed with spin, as a triplet, and has to keep at least 1.4 of its spin of 2 on its own atoms. Two separate added O may lie lower, and so may the charge −4, as two oxide ions. The first starts lay within about 3.5 Å of the chosen O, and were followed wherever they relaxed to. No dispersion correction was added, which would lower a molecule's energy in the film. Its turning and rattling are treated as harmonic vibrations, which is crude in a wide void. A formation energy has the Fermi level at the same method's conduction edge, counts O from ½O₂ at rest, and has Kumagai and Oba's correction for a charge's images. A level (q/q′) is the Fermi level at which those charges' lowest forms tie. Unless they say otherwise, levels are counted from the same method's conduction edge in the perfect cell, with its atoms at rest, so a positive one is in the band. The valence edge is that cell's highest filled level, and a level under it means that the holes would rather be in the band. Two charges' forms may lie at different places, and what is calculated from both then includes the energy of that move. A site that has no such form, as one that traps nothing, has no value. Two sites that lead to one form count once. The methods share their sites, so they can agree on a difference that is only the sites' scatter. At 30 sites of ten such defects in three compositions, r²SCAN's search was repeated with up to twice the starts and other random shakes. Of their 55 forms, 51 kept their energy within 0.05 eV. The other four differed by 0.3 to 0.5 eV (20 to 35% of r²SCAN's mean gap), two each way, so a search can miss a lower form. In cells four times as large, relaxed again in r²SCAN at the lower cutoff and with no new search, 55 formation energies moved by 0.13 eV, and 39 levels by 0.12 (root mean squares; both about 9% of that gap). Those of charged added O, of two holes and of two trapped electrons moved by up to 0.5. At the same structures, 16 r²SCAN levels differed in VASP by 0.04 eV, and 47 formation energies by 0.08 (root mean squares; 3 and 6% of that gap). From each method's conduction edge, 27 two-electron levels of added O, and of N, F or Cl in an O's place, lay on average 0.60 eV higher in r²SCAN than in the RPA with G₀W₀'s edge, and 0.42 higher in HSE06 (20 and 14% of G₀W₀'s gap). DD-PBE0's and HISS's differed from the RPA's by 2 and 4% of it (root mean squares). No energy or level of this defect in an amorphous film was compared with a measurement, so those and their trends with composition are unchecked. We found no sound measured energy of a peroxide of In, Ga or Zn. In crystals, the enthalpies of making Li₂O₂, SrO₂ and BaO₂ from their metals' oxides and O₂ were compared with measured ones, at 298 K and with r²SCAN's harmonic modes. HSE06's were too high by 0.29 eV for each added O (a root mean square; 49% of their size), which misses our bar of 0.2 eV, DD-PBE0's by 49%, HISS's by 41% and r²SCAN's by 27%. HSE06's changes between metals were off by 17% of the measured changes, within our bar of 50%. HSE06's gap of amorphous InGaZnO₄ is 21% under measured ones, and DD-PBE0's and HISS's are 8 to 9% over."], "members": [{"member": "In:Ga:Zn = 1:0:2, cooled at 10 K/ps", "note": "Over 7 of 7 sites, with a standard error of about 0.11. Hops were searched at 7 sites, which lets a form settle lower.", "r²SCAN": -0.15, "HSE06": -0.37, "DD-PBE0": -0.67, "HISS": -0.81, "HSE06, relaxed": -0.38}, {"member": "In:Ga:Zn = 1:1:2, cooled at 30 K/ps", "note": "Over 8 of 8 sites, with a standard error of about 0.14. Hops were searched at 8 sites, which lets a form settle lower.", "r²SCAN": -0.36, "HSE06": -0.55, "DD-PBE0": -0.97, "HISS": -0.98, "HSE06, relaxed": -0.58}, {"member": "In:Ga:Zn = 1:3:2, cooled at 10 K/ps", "note": "Over 8 of 8 sites, with a standard error of about 0.08. Hops were searched at 8 sites, which lets a form settle lower.", "r²SCAN": -0.41, "HSE06": -0.58, "DD-PBE0": -1.05, "HISS": -0.98, "HSE06, relaxed": -0.61}], "agreement": {"margin": 0.19, "all methods": {"on_each_member's_sign": {"agree": 2, "disagree": 0, "too_close_to_tell": 1}, "on_each_pair's_order": {"agree": 0, "disagree": 0, "too_close_to_tell": 3}}, "HSE06 against r²SCAN": {"on_each_member's_sign": {"agree": 2, "disagree": 0, "too_close_to_tell": 1}, "on_each_pair's_order": {"agree": 1, "disagree": 0, "too_close_to_tell": 2}, "mean_difference": -0.193, "mean_absolute_difference_as_percent_of_the_mean_size": 63.0, "mean_absolute_difference_in_changes_between_members_as_percent_of_their_mean_size": null}, "DD-PBE0 against r²SCAN": {"on_each_member's_sign": {"agree": 2, "disagree": 0, "too_close_to_tell": 1}, "on_each_pair's_order": {"agree": 2, "disagree": 0, "too_close_to_tell": 1}, "mean_difference": -0.59, "mean_absolute_difference_as_percent_of_the_mean_size": 192.4, "mean_absolute_difference_in_changes_between_members_as_percent_of_their_mean_size": null}, "HISS against r²SCAN": {"on_each_member's_sign": {"agree": 2, "disagree": 0, "too_close_to_tell": 1}, "on_each_pair's_order": {"agree": 0, "disagree": 0, "too_close_to_tell": 3}, "mean_difference": -0.617, "mean_absolute_difference_as_percent_of_the_mean_size": 201.1, "mean_absolute_difference_in_changes_between_members_as_percent_of_their_mean_size": null}, "HSE06, relaxed against r²SCAN": {"on_each_member's_sign": {"agree": 2, "disagree": 0, "too_close_to_tell": 1}, "on_each_pair's_order": {"agree": 2, "disagree": 0, "too_close_to_tell": 1}, "mean_difference": -0.217, "mean_absolute_difference_as_percent_of_the_mean_size": 70.7, "mean_absolute_difference_in_changes_between_members_as_percent_of_their_mean_size": null}}}, {"quantity": "the mean over sites of the correlation energy U, which is the second electron's level less the first's, in eV", "methods_and_checks": ["Plane-wave PAW DFT in our DFT code, in periodic amorphous cells of about 72 metal atoms that a learned potential quenched and r²SCAN relaxed. r²SCAN found the structures, and the hybrids are single points there. DD-PBE0 has 1/ε∞ of exact exchange, and HISS is a double range-separated hybrid. Each site is an O that was chosen beside its cell's widest void. \"HSE06, relaxed\" is no single point, but has each structure converged again in HSE06. At each charge DFT relaxed starting structures about the site. Where a first round of those gave a form of the wanted sort, with an even number of electrons, a learned potential proposed more. The lowest form of that sort was taken, which needn't be the lowest in the cell. Where hops were searched, it then settled, step by step, into any lower minimum that it reaches with its charge kept, either over less than 0.2 eV or, if that minimum is no hop away, by a way no higher than its lowest hop. The film wasn't annealed about it. The two added O stay bonded: as a molecule at 0, a superoxide at −1 and a peroxide at −2. Unlike other even forms, the molecule was relaxed with spin, as a triplet, and has to keep at least 1.4 of its spin of 2 on its own atoms. Two separate added O may lie lower, and so may the charge −4, as two oxide ions. The first starts lay within about 3.5 Å of the chosen O, and were followed wherever they relaxed to. No dispersion correction was added, which would lower a molecule's energy in the film. Its turning and rattling are treated as harmonic vibrations, which is crude in a wide void. A formation energy has the Fermi level at the same method's conduction edge, counts O from ½O₂ at rest, and has Kumagai and Oba's correction for a charge's images. A level (q/q′) is the Fermi level at which those charges' lowest forms tie. Unless they say otherwise, levels are counted from the same method's conduction edge in the perfect cell, with its atoms at rest, so a positive one is in the band. The valence edge is that cell's highest filled level, and a level under it means that the holes would rather be in the band. Two charges' forms may lie at different places, and what is calculated from both then includes the energy of that move. A site that has no such form, as one that traps nothing, has no value. Two sites that lead to one form count once. The methods share their sites, so they can agree on a difference that is only the sites' scatter. At 30 sites of ten such defects in three compositions, r²SCAN's search was repeated with up to twice the starts and other random shakes. Of their 55 forms, 51 kept their energy within 0.05 eV. The other four differed by 0.3 to 0.5 eV (20 to 35% of r²SCAN's mean gap), two each way, so a search can miss a lower form. In cells four times as large, relaxed again in r²SCAN at the lower cutoff and with no new search, 55 formation energies moved by 0.13 eV, and 39 levels by 0.12 (root mean squares; both about 9% of that gap). Those of charged added O, of two holes and of two trapped electrons moved by up to 0.5. At the same structures, 16 r²SCAN levels differed in VASP by 0.04 eV, and 47 formation energies by 0.08 (root mean squares; 3 and 6% of that gap). From each method's conduction edge, 27 two-electron levels of added O, and of N, F or Cl in an O's place, lay on average 0.60 eV higher in r²SCAN than in the RPA with G₀W₀'s edge, and 0.42 higher in HSE06 (20 and 14% of G₀W₀'s gap). DD-PBE0's and HISS's differed from the RPA's by 2 and 4% of it (root mean squares). No energy or level of this defect in an amorphous film was compared with a measurement, so those and their trends with composition are unchecked. We found no sound measured energy of a peroxide of In, Ga or Zn. In crystals, the enthalpies of making Li₂O₂, SrO₂ and BaO₂ from their metals' oxides and O₂ were compared with measured ones, at 298 K and with r²SCAN's harmonic modes. HSE06's were too high by 0.29 eV for each added O (a root mean square; 49% of their size), which misses our bar of 0.2 eV, DD-PBE0's by 49%, HISS's by 41% and r²SCAN's by 27%. HSE06's changes between metals were off by 17% of the measured changes, within our bar of 50%. HSE06's gap of amorphous InGaZnO₄ is 21% under measured ones, and DD-PBE0's and HISS's are 8 to 9% over."], "members": [{"member": "In:Ga:Zn = 1:0:2, cooled at 10 K/ps", "note": "Over 7 of 7 sites, with a standard error of about 0.20. Hops were searched at 7 sites, which lets a form settle lower.", "r²SCAN": 0.41, "HSE06": 0.52, "DD-PBE0": 0.52, "HISS": 0.67, "HSE06, relaxed": 0.51}, {"member": "In:Ga:Zn = 1:1:2, cooled at 30 K/ps", "note": "Over 8 of 8 sites, with a standard error of about 0.15. Hops were searched at 8 sites, which lets a form settle lower.", "r²SCAN": 0.04, "HSE06": 0.07, "DD-PBE0": 0.06, "HISS": 0.01, "HSE06, relaxed": 0.07}, {"member": "In:Ga:Zn = 1:3:2, cooled at 10 K/ps", "note": "Over 8 of 8 sites, with a standard error of about 0.13. Hops were searched at 8 sites, which lets a form settle lower.", "r²SCAN": 0.17, "HSE06": 0.27, "DD-PBE0": 0.29, "HISS": 0.35, "HSE06, relaxed": 0.27}], "agreement": {"margin": 0.28, "all methods": {"on_each_member's_sign": {"agree": 1, "disagree": 0, "too_close_to_tell": 2}, "on_each_pair's_order": {"agree": 1, "disagree": 0, "too_close_to_tell": 2}}, "HSE06 against r²SCAN": {"on_each_member's_sign": {"agree": 1, "disagree": 0, "too_close_to_tell": 2}, "on_each_pair's_order": {"agree": 1, "disagree": 0, "too_close_to_tell": 2}, "mean_difference": 0.08, "mean_absolute_difference_as_percent_of_the_mean_size": null, "mean_absolute_difference_in_changes_between_members_as_percent_of_their_mean_size": null}, "DD-PBE0 against r²SCAN": {"on_each_member's_sign": {"agree": 1, "disagree": 0, "too_close_to_tell": 2}, "on_each_pair's_order": {"agree": 1, "disagree": 0, "too_close_to_tell": 2}, "mean_difference": 0.0833, "mean_absolute_difference_as_percent_of_the_mean_size": null, "mean_absolute_difference_in_changes_between_members_as_percent_of_their_mean_size": null}, "HISS against r²SCAN": {"on_each_member's_sign": {"agree": 1, "disagree": 0, "too_close_to_tell": 2}, "on_each_pair's_order": {"agree": 1, "disagree": 0, "too_close_to_tell": 2}, "mean_difference": 0.137, "mean_absolute_difference_as_percent_of_the_mean_size": null, "mean_absolute_difference_in_changes_between_members_as_percent_of_their_mean_size": null}, "HSE06, relaxed against r²SCAN": {"on_each_member's_sign": {"agree": 1, "disagree": 0, "too_close_to_tell": 2}, "on_each_pair's_order": {"agree": 1, "disagree": 0, "too_close_to_tell": 2}, "mean_difference": 0.0767, "mean_absolute_difference_as_percent_of_the_mean_size": null, "mean_absolute_difference_in_changes_between_members_as_percent_of_their_mean_size": null}}}, {"quantity": "the mean over sites of the formation energy at charge 0, in eV", "methods_and_checks": ["Plane-wave PAW DFT in our DFT code, in periodic amorphous cells of about 72 metal atoms that a learned potential quenched and r²SCAN relaxed. r²SCAN found the structures, and the hybrids are single points there. DD-PBE0 has 1/ε∞ of exact exchange, and HISS is a double range-separated hybrid. Each site is an O that was chosen beside its cell's widest void. \"HSE06, relaxed\" is no single point, but has each structure converged again in HSE06. At each charge DFT relaxed starting structures about the site. Where a first round of those gave a form of the wanted sort, with an even number of electrons, a learned potential proposed more. The lowest form of that sort was taken, which needn't be the lowest in the cell. Where hops were searched, it then settled, step by step, into any lower minimum that it reaches with its charge kept, either over less than 0.2 eV or, if that minimum is no hop away, by a way no higher than its lowest hop. The film wasn't annealed about it. The two added O stay bonded: as a molecule at 0, a superoxide at −1 and a peroxide at −2. Unlike other even forms, the molecule was relaxed with spin, as a triplet, and has to keep at least 1.4 of its spin of 2 on its own atoms. Two separate added O may lie lower, and so may the charge −4, as two oxide ions. The first starts lay within about 3.5 Å of the chosen O, and were followed wherever they relaxed to. No dispersion correction was added, which would lower a molecule's energy in the film. Its turning and rattling are treated as harmonic vibrations, which is crude in a wide void. A formation energy has the Fermi level at the same method's conduction edge, counts O from ½O₂ at rest, and has Kumagai and Oba's correction for a charge's images. A level (q/q′) is the Fermi level at which those charges' lowest forms tie. Unless they say otherwise, levels are counted from the same method's conduction edge in the perfect cell, with its atoms at rest, so a positive one is in the band. The valence edge is that cell's highest filled level, and a level under it means that the holes would rather be in the band. Two charges' forms may lie at different places, and what is calculated from both then includes the energy of that move. A site that has no such form, as one that traps nothing, has no value. Two sites that lead to one form count once. The methods share their sites, so they can agree on a difference that is only the sites' scatter. At 30 sites of ten such defects in three compositions, r²SCAN's search was repeated with up to twice the starts and other random shakes. Of their 55 forms, 51 kept their energy within 0.05 eV. The other four differed by 0.3 to 0.5 eV (20 to 35% of r²SCAN's mean gap), two each way, so a search can miss a lower form. In cells four times as large, relaxed again in r²SCAN at the lower cutoff and with no new search, 55 formation energies moved by 0.13 eV, and 39 levels by 0.12 (root mean squares; both about 9% of that gap). Those of charged added O, of two holes and of two trapped electrons moved by up to 0.5. At the same structures, 16 r²SCAN levels differed in VASP by 0.04 eV, and 47 formation energies by 0.08 (root mean squares; 3 and 6% of that gap). From each method's conduction edge, 27 two-electron levels of added O, and of N, F or Cl in an O's place, lay on average 0.60 eV higher in r²SCAN than in the RPA with G₀W₀'s edge, and 0.42 higher in HSE06 (20 and 14% of G₀W₀'s gap). DD-PBE0's and HISS's differed from the RPA's by 2 and 4% of it (root mean squares). No energy or level of this defect in an amorphous film was compared with a measurement, so those and their trends with composition are unchecked. We found no sound measured energy of a peroxide of In, Ga or Zn. In crystals, the enthalpies of making Li₂O₂, SrO₂ and BaO₂ from their metals' oxides and O₂ were compared with measured ones, at 298 K and with r²SCAN's harmonic modes. HSE06's were too high by 0.29 eV for each added O (a root mean square; 49% of their size), which misses our bar of 0.2 eV, DD-PBE0's by 49%, HISS's by 41% and r²SCAN's by 27%. HSE06's changes between metals were off by 17% of the measured changes, within our bar of 50%. HSE06's gap of amorphous InGaZnO₄ is 21% under measured ones, and DD-PBE0's and HISS's are 8 to 9% over."], "members": [{"member": "In:Ga:Zn = 1:0:2, cooled at 10 K/ps", "note": "Over 7 of 7 sites, with a standard error of about 0.20. Hops were searched at 7 sites, which lets a form settle lower.", "r²SCAN": 0.93, "HSE06": 1.53, "DD-PBE0": 1.52, "HISS": 1.5, "HSE06, relaxed": 1.48}, {"member": "In:Ga:Zn = 1:1:2, cooled at 30 K/ps", "note": "Over 8 of 8 sites, with a standard error of about 0.15. Hops were searched at 8 sites, which lets a form settle lower.", "r²SCAN": 0.53, "HSE06": 0.96, "DD-PBE0": 0.94, "HISS": 0.85, "HSE06, relaxed": 0.95}, {"member": "In:Ga:Zn = 1:3:2, cooled at 10 K/ps", "note": "Over 8 of 8 sites, with a standard error of about 0.10. Hops were searched at 8 sites, which lets a form settle lower.", "r²SCAN": 0.61, "HSE06": 1.08, "DD-PBE0": 1.06, "HISS": 1.03, "HSE06, relaxed": 1.06}], "agreement": {"margin": 0.28, "all methods": {"on_each_member's_sign": {"agree": 3, "disagree": 0}, "on_each_pair's_order": {"agree": 2, "disagree": 0, "too_close_to_tell": 1}}, "HSE06 against r²SCAN": {"on_each_member's_sign": {"agree": 3, "disagree": 0}, "on_each_pair's_order": {"agree": 2, "disagree": 0, "too_close_to_tell": 1}, "mean_difference": 0.5, "mean_absolute_difference_as_percent_of_the_mean_size": 72.5, "mean_absolute_difference_in_changes_between_members_as_percent_of_their_mean_size": null}, "DD-PBE0 against r²SCAN": {"on_each_member's_sign": {"agree": 3, "disagree": 0}, "on_each_pair's_order": {"agree": 2, "disagree": 0, "too_close_to_tell": 1}, "mean_difference": 0.483, "mean_absolute_difference_as_percent_of_the_mean_size": 70.0, "mean_absolute_difference_in_changes_between_members_as_percent_of_their_mean_size": null}, "HISS against r²SCAN": {"on_each_member's_sign": {"agree": 3, "disagree": 0}, "on_each_pair's_order": {"agree": 2, "disagree": 0, "too_close_to_tell": 1}, "mean_difference": 0.437, "mean_absolute_difference_as_percent_of_the_mean_size": 63.3, "mean_absolute_difference_in_changes_between_members_as_percent_of_their_mean_size": null}, "HSE06, relaxed against r²SCAN": {"on_each_member's_sign": {"agree": 3, "disagree": 0}, "on_each_pair's_order": {"agree": 2, "disagree": 0, "too_close_to_tell": 1}, "mean_difference": 0.473, "mean_absolute_difference_as_percent_of_the_mean_size": 68.6, "mean_absolute_difference_in_changes_between_members_as_percent_of_their_mean_size": null}}}, {"quantity": "the mean over sites of the formation energy at charge −1, in eV", "methods_and_checks": ["Plane-wave PAW DFT in our DFT code, in periodic amorphous cells of about 72 metal atoms that a learned potential quenched and r²SCAN relaxed. r²SCAN found the structures, and the hybrids are single points there. DD-PBE0 has 1/ε∞ of exact exchange, and HISS is a double range-separated hybrid. Each site is an O that was chosen beside its cell's widest void. \"HSE06, relaxed\" is no single point, but has each structure converged again in HSE06. At each charge DFT relaxed starting structures about the site. Where a first round of those gave a form of the wanted sort, with an even number of electrons, a learned potential proposed more. The lowest form of that sort was taken, which needn't be the lowest in the cell. Where hops were searched, it then settled, step by step, into any lower minimum that it reaches with its charge kept, either over less than 0.2 eV or, if that minimum is no hop away, by a way no higher than its lowest hop. The film wasn't annealed about it. The two added O stay bonded: as a molecule at 0, a superoxide at −1 and a peroxide at −2. Unlike other even forms, the molecule was relaxed with spin, as a triplet, and has to keep at least 1.4 of its spin of 2 on its own atoms. Two separate added O may lie lower, and so may the charge −4, as two oxide ions. The first starts lay within about 3.5 Å of the chosen O, and were followed wherever they relaxed to. No dispersion correction was added, which would lower a molecule's energy in the film. Its turning and rattling are treated as harmonic vibrations, which is crude in a wide void. A formation energy has the Fermi level at the same method's conduction edge, counts O from ½O₂ at rest, and has Kumagai and Oba's correction for a charge's images. A level (q/q′) is the Fermi level at which those charges' lowest forms tie. Unless they say otherwise, levels are counted from the same method's conduction edge in the perfect cell, with its atoms at rest, so a positive one is in the band. The valence edge is that cell's highest filled level, and a level under it means that the holes would rather be in the band. Two charges' forms may lie at different places, and what is calculated from both then includes the energy of that move. A site that has no such form, as one that traps nothing, has no value. Two sites that lead to one form count once. The methods share their sites, so they can agree on a difference that is only the sites' scatter. At 30 sites of ten such defects in three compositions, r²SCAN's search was repeated with up to twice the starts and other random shakes. Of their 55 forms, 51 kept their energy within 0.05 eV. The other four differed by 0.3 to 0.5 eV (20 to 35% of r²SCAN's mean gap), two each way, so a search can miss a lower form. In cells four times as large, relaxed again in r²SCAN at the lower cutoff and with no new search, 55 formation energies moved by 0.13 eV, and 39 levels by 0.12 (root mean squares; both about 9% of that gap). Those of charged added O, of two holes and of two trapped electrons moved by up to 0.5. At the same structures, 16 r²SCAN levels differed in VASP by 0.04 eV, and 47 formation energies by 0.08 (root mean squares; 3 and 6% of that gap). From each method's conduction edge, 27 two-electron levels of added O, and of N, F or Cl in an O's place, lay on average 0.60 eV higher in r²SCAN than in the RPA with G₀W₀'s edge, and 0.42 higher in HSE06 (20 and 14% of G₀W₀'s gap). DD-PBE0's and HISS's differed from the RPA's by 2 and 4% of it (root mean squares). No energy or level of this defect in an amorphous film was compared with a measurement, so those and their trends with composition are unchecked. We found no sound measured energy of a peroxide of In, Ga or Zn. In crystals, the enthalpies of making Li₂O₂, SrO₂ and BaO₂ from their metals' oxides and O₂ were compared with measured ones, at 298 K and with r²SCAN's harmonic modes. HSE06's were too high by 0.29 eV for each added O (a root mean square; 49% of their size), which misses our bar of 0.2 eV, DD-PBE0's by 49%, HISS's by 41% and r²SCAN's by 27%. HSE06's changes between metals were off by 17% of the measured changes, within our bar of 50%. HSE06's gap of amorphous InGaZnO₄ is 21% under measured ones, and DD-PBE0's and HISS's are 8 to 9% over."], "members": [{"member": "In:Ga:Zn = 1:0:2, cooled at 10 K/ps", "note": "Over 7 of 7 sites, with a standard error of about 0.11. Hops were searched at 7 sites, which lets a form settle lower.", "r²SCAN": 0.37, "HSE06": 0.64, "DD-PBE0": 0.32, "HISS": 0.02, "HSE06, relaxed": 0.59}, {"member": "In:Ga:Zn = 1:1:2, cooled at 30 K/ps", "note": "Over 8 of 8 sites, with a standard error of about 0.17. Hops were searched at 8 sites, which lets a form settle lower.", "r²SCAN": 0.14, "HSE06": 0.35, "DD-PBE0": -0.09, "HISS": -0.14, "HSE06, relaxed": 0.3}, {"member": "In:Ga:Zn = 1:3:2, cooled at 10 K/ps", "note": "Over 8 of 8 sites, with a standard error of about 0.10. Hops were searched at 8 sites, which lets a form settle lower.", "r²SCAN": 0.03, "HSE06": 0.23, "DD-PBE0": -0.28, "HISS": -0.3, "HSE06, relaxed": 0.18}], "agreement": {"margin": 0.24, "all methods": {"on_each_member's_sign": {"agree": 0, "disagree": 0, "too_close_to_tell": 3}, "on_each_pair's_order": {"agree": 1, "disagree": 0, "too_close_to_tell": 2}}, "HSE06 against r²SCAN": {"on_each_member's_sign": {"agree": 1, "disagree": 0, "too_close_to_tell": 2}, "on_each_pair's_order": {"agree": 1, "disagree": 0, "too_close_to_tell": 2}, "mean_difference": 0.227, "mean_absolute_difference_as_percent_of_the_mean_size": null, "mean_absolute_difference_in_changes_between_members_as_percent_of_their_mean_size": null}, "DD-PBE0 against r²SCAN": {"on_each_member's_sign": {"agree": 1, "disagree": 0, "too_close_to_tell": 2}, "on_each_pair's_order": {"agree": 1, "disagree": 0, "too_close_to_tell": 2}, "mean_difference": -0.197, "mean_absolute_difference_as_percent_of_the_mean_size": null, "mean_absolute_difference_in_changes_between_members_as_percent_of_their_mean_size": null}, "HISS against r²SCAN": {"on_each_member's_sign": {"agree": 0, "disagree": 0, "too_close_to_tell": 3}, "on_each_pair's_order": {"agree": 1, "disagree": 0, "too_close_to_tell": 2}, "mean_difference": -0.32, "mean_absolute_difference_as_percent_of_the_mean_size": null, "mean_absolute_difference_in_changes_between_members_as_percent_of_their_mean_size": null}, "HSE06, relaxed against r²SCAN": {"on_each_member's_sign": {"agree": 1, "disagree": 0, "too_close_to_tell": 2}, "on_each_pair's_order": {"agree": 1, "disagree": 0, "too_close_to_tell": 2}, "mean_difference": 0.177, "mean_absolute_difference_as_percent_of_the_mean_size": null, "mean_absolute_difference_in_changes_between_members_as_percent_of_their_mean_size": null}}}, {"quantity": "the mean over sites of the formation energy at charge −2, in eV", "methods_and_checks": ["Plane-wave PAW DFT in our DFT code, in periodic amorphous cells of about 72 metal atoms that a learned potential quenched and r²SCAN relaxed. r²SCAN found the structures, and the hybrids are single points there. DD-PBE0 has 1/ε∞ of exact exchange, and HISS is a double range-separated hybrid. Each site is an O that was chosen beside its cell's widest void. \"HSE06, relaxed\" is no single point, but has each structure converged again in HSE06. At each charge DFT relaxed starting structures about the site. Where a first round of those gave a form of the wanted sort, with an even number of electrons, a learned potential proposed more. The lowest form of that sort was taken, which needn't be the lowest in the cell. Where hops were searched, it then settled, step by step, into any lower minimum that it reaches with its charge kept, either over less than 0.2 eV or, if that minimum is no hop away, by a way no higher than its lowest hop. The film wasn't annealed about it. The two added O stay bonded: as a molecule at 0, a superoxide at −1 and a peroxide at −2. Unlike other even forms, the molecule was relaxed with spin, as a triplet, and has to keep at least 1.4 of its spin of 2 on its own atoms. Two separate added O may lie lower, and so may the charge −4, as two oxide ions. The first starts lay within about 3.5 Å of the chosen O, and were followed wherever they relaxed to. No dispersion correction was added, which would lower a molecule's energy in the film. Its turning and rattling are treated as harmonic vibrations, which is crude in a wide void. A formation energy has the Fermi level at the same method's conduction edge, counts O from ½O₂ at rest, and has Kumagai and Oba's correction for a charge's images. A level (q/q′) is the Fermi level at which those charges' lowest forms tie. Unless they say otherwise, levels are counted from the same method's conduction edge in the perfect cell, with its atoms at rest, so a positive one is in the band. The valence edge is that cell's highest filled level, and a level under it means that the holes would rather be in the band. Two charges' forms may lie at different places, and what is calculated from both then includes the energy of that move. A site that has no such form, as one that traps nothing, has no value. Two sites that lead to one form count once. The methods share their sites, so they can agree on a difference that is only the sites' scatter. At 30 sites of ten such defects in three compositions, r²SCAN's search was repeated with up to twice the starts and other random shakes. Of their 55 forms, 51 kept their energy within 0.05 eV. The other four differed by 0.3 to 0.5 eV (20 to 35% of r²SCAN's mean gap), two each way, so a search can miss a lower form. In cells four times as large, relaxed again in r²SCAN at the lower cutoff and with no new search, 55 formation energies moved by 0.13 eV, and 39 levels by 0.12 (root mean squares; both about 9% of that gap). Those of charged added O, of two holes and of two trapped electrons moved by up to 0.5. At the same structures, 16 r²SCAN levels differed in VASP by 0.04 eV, and 47 formation energies by 0.08 (root mean squares; 3 and 6% of that gap). From each method's conduction edge, 27 two-electron levels of added O, and of N, F or Cl in an O's place, lay on average 0.60 eV higher in r²SCAN than in the RPA with G₀W₀'s edge, and 0.42 higher in HSE06 (20 and 14% of G₀W₀'s gap). DD-PBE0's and HISS's differed from the RPA's by 2 and 4% of it (root mean squares). No energy or level of this defect in an amorphous film was compared with a measurement, so those and their trends with composition are unchecked. We found no sound measured energy of a peroxide of In, Ga or Zn. In crystals, the enthalpies of making Li₂O₂, SrO₂ and BaO₂ from their metals' oxides and O₂ were compared with measured ones, at 298 K and with r²SCAN's harmonic modes. HSE06's were too high by 0.29 eV for each added O (a root mean square; 49% of their size), which misses our bar of 0.2 eV, DD-PBE0's by 49%, HISS's by 41% and r²SCAN's by 27%. HSE06's changes between metals were off by 17% of the measured changes, within our bar of 50%. HSE06's gap of amorphous InGaZnO₄ is 21% under measured ones, and DD-PBE0's and HISS's are 8 to 9% over."], "members": [{"member": "In:Ga:Zn = 1:0:2, cooled at 10 K/ps", "note": "Over 7 of 7 sites, with a standard error of about 0.11. Hops were searched at 7 sites, which lets a form settle lower.", "r²SCAN": 0.22, "HSE06": 0.27, "DD-PBE0": -0.35, "HISS": -0.79, "HSE06, relaxed": 0.21}, {"member": "In:Ga:Zn = 1:1:2, cooled at 30 K/ps", "note": "Over 8 of 8 sites, with a standard error of about 0.21. Hops were searched at 8 sites, which lets a form settle lower.", "r²SCAN": -0.22, "HSE06": -0.2, "DD-PBE0": -1.06, "HISS": -1.12, "HSE06, relaxed": -0.27}, {"member": "In:Ga:Zn = 1:3:2, cooled at 10 K/ps", "note": "Over 8 of 8 sites, with a standard error of about 0.13. Hops were searched at 8 sites, which lets a form settle lower.", "r²SCAN": -0.38, "HSE06": -0.36, "DD-PBE0": -1.34, "HISS": -1.28, "HSE06, relaxed": -0.43}], "agreement": {"margin": 0.3, "all methods": {"on_each_member's_sign": {"agree": 1, "disagree": 0, "too_close_to_tell": 2}, "on_each_pair's_order": {"agree": 2, "disagree": 0, "too_close_to_tell": 1}}, "HSE06 against r²SCAN": {"on_each_member's_sign": {"agree": 1, "disagree": 0, "too_close_to_tell": 2}, "on_each_pair's_order": {"agree": 2, "disagree": 0, "too_close_to_tell": 1}, "mean_difference": 0.03, "mean_absolute_difference_as_percent_of_the_mean_size": null, "mean_absolute_difference_in_changes_between_members_as_percent_of_their_mean_size": 5.0}, "DD-PBE0 against r²SCAN": {"on_each_member's_sign": {"agree": 1, "disagree": 0, "too_close_to_tell": 2}, "on_each_pair's_order": {"agree": 2, "disagree": 0, "too_close_to_tell": 1}, "mean_difference": -0.79, "mean_absolute_difference_as_percent_of_the_mean_size": null, "mean_absolute_difference_in_changes_between_members_as_percent_of_their_mean_size": 65.0}, "HISS against r²SCAN": {"on_each_member's_sign": {"agree": 1, "disagree": 0, "too_close_to_tell": 2}, "on_each_pair's_order": {"agree": 2, "disagree": 0, "too_close_to_tell": 1}, "mean_difference": -0.937, "mean_absolute_difference_as_percent_of_the_mean_size": null, "mean_absolute_difference_in_changes_between_members_as_percent_of_their_mean_size": 18.3}, "HSE06, relaxed against r²SCAN": {"on_each_member's_sign": {"agree": 1, "disagree": 0, "too_close_to_tell": 2}, "on_each_pair's_order": {"agree": 2, "disagree": 0, "too_close_to_tell": 1}, "mean_difference": -0.0367, "mean_absolute_difference_as_percent_of_the_mean_size": null, "mean_absolute_difference_in_changes_between_members_as_percent_of_their_mean_size": 6.7}}}]}